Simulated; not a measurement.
{"formula": "Rb2SrThO4", "space_group": "P2/m", "property": "relaxed structure and formation energy", "method": {"name": "r²SCAN", "program": "our DFT code", "known_error": "On oxides and halides in our tests, it missed measured formation enthalpies by 0.07 eV per atom and volumes by 1% on average. Its competing phases and elements may have used any of our builds. Put on one zero, their energies agreed within 0.13 meV per atom in nine of ten, but about one magnetic run in fifty ended in another state."}, "notes": ["A learned potential took the relaxation's first steps, and DFT finished it. No distortion of lower symmetry was looked for, except any that an order of spins or orbitals brings, so the crystal may be unstable against one.", "The values with spin–orbit coupling rest on a further run, with no atom moved. All the others leave it out. In our tests on ThN and ThTe, the coupling raised the formation energy by 0.01 eV per atom in our DFT code, but by 0.06 and 0.03 in VASP.", "The hull is built from a list of measured and predicted phases of these elements, in the same method. Most of those were relaxed by a learned potential and then loosely by DFT, which in a few left the potential's cell as it was.", "In our tests the cohesive energies of Th to Cm missed by up to 1 eV per atom.", "A label such as Rb1 counts that element's sites, in the structure's order.", "The formation energy is relative to bcc Rb, fcc Sr (ferromagnetic in r²SCAN, unlike the real metal; the moments lower that metal by about 8 meV per Sr atom), fcc Th and O₂ molecules.", "Our list of phases has no other structure of this formula, so none was compared.", "Thorium has no stable isotope, so this crystal is radioactive.", "The gap in r²SCAN is typically 20 to 30% too narrow, by our tests.", "With spin–orbit coupling a gap in r²SCAN is usually too narrow, so it needn't be nearer the real one than the gap without."], "values": {"formation_energy_eV_per_atom": -2.806, "energy_above_hull_meV_per_atom": 0, "cohesive_energy_eV_per_atom": 5.38, "band_gap_eV": 3.62, "gap_is_direct": true, "least_direct_gap_eV": 3.62, "density_g_per_cm3": 5.9, "volume_Å3_per_atom": 19.53, "magnetic_order": "none", "formation_energy_with_spin_orbit_eV_per_atom": -2.807, "band_gap_with_spin_orbit_eV": 3.51, "least_direct_gap_with_spin_orbit_eV": 3.51, "dimensions_of_bonding": 3, "is_polar": false, "nearest_neighbours_Å": {"Th–O": 2.28, "Sr–O": 2.54, "Rb–O": 2.89}, "neighbours": {"Rb1": "6 O (4 at 3.03 and 2 at 3.14 Å) [RbO₆ octahedron, angles 76 to 104°]", "Rb2": "6 O (2 at 2.89 and 4 at 2.93 Å)", "Sr": "6 O (4 at 2.54 and 2 at 2.57 Å) [SrO₆ octahedron, angles 77 to 103°]", "Th": "6 O (2 at 2.28 and 4 at 2.40 Å) [ThO₆ octahedron, angles 79 to 101°]", "O1": "1 Th at 2.28 Å, 2 Sr at 2.54 Å and 3 Rb (2 at 2.93 and 1 at 3.14 Å)", "O2": "2 Th at 2.40 Å, 1 Sr at 2.57 Å and 3 Rb (1 at 2.89 and 2 at 3.03 Å)"}, "shortest_distances_of_other_pairs_Å": {"Rb–Rb": 3.71, "Sr–Th": 3.71, "Sr–Sr": 3.72, "Th–Th": 3.72, "Rb–Sr": 3.9, "Rb–Th": 3.9}, "lowest_mixture_of_other_formulas": [{"formula": "Rb2ThO3", "space_group": "C2/m", "share_of_atoms": 0.75, "formation_energy_eV_per_atom": -2.747, "structure_is_by_analogy": true}, {"formula": "SrO", "space_group": "Fm-3m", "share_of_atoms": 0.25, "formation_energy_eV_per_atom": -2.976, "structure_is_from": "the Materials Project"}], "energy_above_that_mixture_meV_per_atom": -2}, "structure": {"cell": {"a": 6.417, "b": 3.723, "c": 6.887, "beta": 108.28}, "sites": [["Rb", "1a", 0, 0, 0], ["Rb", "1e", 0.5, 0.5, 0], ["Sr", "1f", 0, 0.5, 0.5], ["Th", "1g", 0.5, 0, 0.5], ["O", "2m", 0.2577, 0, 0.6813], ["O", "2n", 0.2925, 0.5, 0.3164]], "relaxed_in": "r²SCAN", "before_relaxation": {"source": "a calculated one from the Alexandria database", "space_group": "P2/m", "cell": {"a": 6.471, "b": 3.75, "c": 6.949, "beta": 108.22}, "sites": [["Rb", "1a", 0, 0, 0], ["Rb", "1e", 0.5, 0.5, 0], ["Sr", "1f", 0, 0.5, 0.5], ["Th", "1g", 0.5, 0, 0.5], ["O", "2m", 0.2585, 0, 0.6801], ["O", "2n", 0.294, 0.5, 0.3175]]}}, "notes_on_the_results": {"notes": ["Through its 6 O, Sr shares edges with 2 Sr and 4 Th. Through its 6 O, Th shares edges with 4 Sr and 2 Th. That count leaves out Rb.", "No moments survive from a start with parallel spins.", "The band gap is direct, at Γ."]}, "run_times": {"relaxation_and_ground_state": ["The learned potential PET-MAD, first guess at the structure, which DFT may not use (8 atoms): 11 s on 4 vCPUs (Intel Xeon).", "Our DFT code, r²SCAN single point, 3 runs (8 atoms): from 6 s (36 k-points) to 15 s (240 k-points) on 4 vCPUs, summing to 29 s.", "Our DFT code, r²SCAN relaxation (8 atoms, 54 k-points, 6 steps): 12 s on 4 vCPUs (Intel Xeon).", "Our DFT code, r²SCAN single point with band energies, 2 runs (8 atoms, 54 k-points): 7 s (bands at 5 k-points) and 13 s (bands at 136 k-points) on 4 vCPUs (AMD EPYC).", "Our DFT code, r²SCAN+SOC single point with band energies (8 atoms, 36 k-points, bands at 10 k-points): 9 s on 4 vCPUs (AMD EPYC).", "Our DFT code, r²SCAN+SOC single point with band energies (8 atoms, 36 k-points, with a search for the band edges over many further k-points): 8 s on 16 vCPUs (Intel Xeon).", "Together these used 7.5 vCPU-minutes."]}}